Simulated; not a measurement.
{"formula": "Ca3Al3NbSi2O14", "space_group": "P321", "property": "point defect", "of": {"defect": "Al vacancy"}, "method": {"name": "HSE06 supercell at one k-point, with the atoms held where r²SCAN left them after a search in PBEsol, and corrected for its size", "program": "VASP 6.6.1, with our DFT code for the band gap and the permittivities, and pydefect 0.10.1 for the correction"}, "notes": ["Charges from +3 to −3 were calculated, in a supercell of 69 atoms whose images lie 9.4 Å apart. There, at one mean-value k-point, away from Γ, VASP relaxed 47 defect structures with PBEsol, and then, with r²SCAN, the best at each charge that the defect held. A relaxation stops, often at its first step in the second functional, once it is predicted to gain under 4 meV more in the first or 8 meV in the second, and that gain is counted. One that runs out of steps may have up to 50 meV left. The size correction (after Kumagai and Oba) uses a static permittivity of 14.0 to 17.0 by axis.", "At a charge of −1 or above, the vacancy's holes can bond the anions around it in many ways. So further starting structures brought those anions together, or moved one towards the empty site. The most promising new structures, if any, were also relaxed in r²SCAN, and count where it finds them clearly lower. A still lower one isn't ruled out.", "Only the nearest neighbours are listed, so longer bonds may be left out.", "The remaining notes are on the crystal's structure and ground state.", "In a wide-gap oxide of Ti, V, Nb, Ta, Mo or W, the gap in r²SCAN is typically 0 to 15% below the measured edge of absorption, by our tests."], "caution": "Some of these results are doubtful; see the notes after them.", "values": {"host_band_gap_eV": 5.59, "stable_charges": [3, 1, -1, -3], "transition_levels": [{"charges": "+3/+1", "above_valence_band_eV": null, "below_conduction_band_eV": null}, {"charges": "+1/-1", "above_valence_band_eV": 2.09, "below_conduction_band_eV": 3.5}, {"charges": "-1/-3", "above_valence_band_eV": 2.12, "below_conduction_band_eV": 3.47}]}, "structure": {"cell": {"a": 8.011, "c": 4.911}, "sites": [["Ca", "3e", 0.4232, 0, 0], ["Al", "3f", 0.7435, 0, 0.5], ["Nb", "1a", 0, 0, 0], ["Si", "2d", "1/3", "2/3", 0.4558], ["O", "2d", "1/3", "2/3", 0.7812], ["O", "6g", 0.0905, 0.2269, 0.7579], ["O", "6g", 0.155, 0.6835, 0.3197]], "relaxed_in": "r²SCAN", "starting_structure": "a calculated one from the Materials Cloud three-dimensional crystals database, as copied in the data set Massive Atomic Diversity"}, "ground_state": {"method": "r²SCAN", "program": "our DFT code", "energy_above_hull_meV_per_atom": 17, "magnetic_order": "none"}, "notes_on_the_results": {"notes": ["VASP then ran HSE06 on seven of the defect's structures and on the perfect cell, with the atoms held. Those are the states that were stable in r²SCAN or might become so, and the hybrid hasn't tested any other charge. The valence-band top is the perfect cell's highest level, moved by r²SCAN's step from its k-point to the true top, and the gap of 5.6 eV is HSE06's by our DFT code.", "A hybrid can put a charge's structures and spins in another order than r²SCAN does, and tends to favour bonds between anions. So any other one that r²SCAN had relaxed was to be repeated too, if by r²SCAN's differences of energy it would come within 0.2 eV of being stable in HSE06, or within 0.8 eV where it has more such bonds than r²SCAN's choice. That added one run, at a charge of +3, but that changes none of the stable states.", "As the Fermi level rises through the gap, the defect's charge goes from +3 to +1, then −1, then −3. (+1/−1) lies 2.09 eV above the valence-band top and 3.50 eV below the conduction-band bottom. It takes more than one electron at once (negative U), and there the charge 0 lies 0.28 eV higher. (−1/−3) lies 2.12 eV above the valence-band top and 3.47 eV below the conduction-band bottom. It takes more than one electron at once (negative U), and there the charge −2 lies 0.13 eV higher.", "At a charge of −3, its 4 nearest O (at first 1.77 Å away) move about 0.25 Å outwards. At a charge of −1, its 4 nearest O (at first 1.77 Å away) move by up to 0.4 Å outwards and 0.2 Å inwards, and two O have formed a bond of 1.50 Å. At a charge of +1, one O atom nearby moves 2.1 Å, into the empty site, and then has 2 O at 1.45 Å. At a charge of +3, one O atom nearby moves 1.9 Å, into the empty site, and then has 2 O at 1.33 to 1.50 Å, while one other O atom moves 1.3 Å, and 4 atoms have between them formed 3 O–O bonds of 1.33 to 1.50 Å.", "At a charge of 0, HSE06 leaves a force of 1.6 eV/Å, net of any in the perfect cell, on an atom of a localised state that misses being stable by 0.28 eV, so that state might gain up to some tenths of an eV by relaxing.", "In the study in r²SCAN, the last hole at a charge of +3 is bound hardly more deeply, if at all, than one that traps itself in the perfect crystal, which gains 1.19 eV with its self-interaction avoided. So it may belong or pass to the host, and that charge may not be stable. In such a compound of Nb, HSE06's gap may be too wide as well as too narrow, and the levels' depths err with it.", "Separate calculations, on this crystal or similar ones, suggest that, at a charge of +3, +2 or +1, the vacancy may have a lower structure than this search found. So the values that this is estimated to change most aren't given, and others may be off by some tenths of an eV. The other values and notes are for the structures that were found, which may persist behind a barrier that wasn't calculated."], "on_the_method": {"known_error": "This sort of defect wasn't checked systematically, but donors' levels deeper than 0.1 eV were 0.3 eV from measured ones on average, and anion vacancies' 0.5 eV."}}, "run_times": {"this_property": ["Our DFT code, r²SCAN single point (23 atoms, 36 k-points): 12 s on 4 vCPUs (AMD EPYC).", "Our DFT code, HSE06 single point with band energies (23 atoms, 36 k-points, bands at 5 k-points): 79 s on 16 vCPUs (AMD EPYC).", "Our DFT code, r²SCAN single point with band energies (23 atoms, 72 k-points, bands at 4 k-points): 16 s on 4 vCPUs (AMD EPYC).", "Our DFT code, r²SCAN DFPT Γ-point phonons, permittivity and Born charges with their ground state (23 atoms, 36 k-points, further k-points of its own for the field's response): 42 s on 16 vCPUs (AMD EPYC).", "pydefect, finite-size charge corrections, 58 runs: 2 to 4 s each on 4 vCPUs, summing to 2.3 min.", "Its runs, timed or not, include those on the perfect crystal, and the semilocal search for the defect's structures."]}}